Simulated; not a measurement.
{"formula": "CaTaNi10", "space_group": "Pmmm", "property": "electric field gradients and quadrupole couplings", "method": {"name": "r²SCAN", "program": "our DFT code", "known_error": "In our tests on 74 crystals, none a known magnet or with a U, 83 quadrupole couplings lay typically 10% from the measured ones, but small ones can be far off, and in four salts with nearly degenerate d orbitals Fe's Mössbauer splittings were mostly 1.6 to 3 times too large."}, "notes": ["The gradients are for atoms at rest. Vzz is the tensor's principal value of largest size. A coupling is the size of eQVzz/h, for the isotope's tabulated quadrupole moment Q (Stone, IAEA, INDC(NDS)-0833, 2021). A site's number counts its element's sites in the structure's order.", "Spin–orbit coupling is left out, which can move the gradients at and beside Ta. In our tests it moved some heavy elements' by next to nothing, and Bi's in Bi₂Se₃ by over half.", "The gradients are those of the magnetic state, whose order, uneven filling of the orbitals or slight distortion can give a site a gradient or an asymmetry that the structure's symmetry forbids. Where it makes a site's atoms differ, the largest is given. An NQR line leaves out the hyperfine field of that order, which would split it.", "The remaining notes are on the crystal's structure and ground state.", "r²SCAN can give a metal moments that are too large, or that the real one lacks, and can choose the wrong order."], "caution": "Some of these results are doubtful; see the notes after them.", "values": {"sites": {"Ca": {"Vzz_1e21_V_per_m2": 2.56, "asymmetry": 0.05, "Vzz_axis": "along a", "isotope": "43Ca", "quadrupole_coupling_size_MHz": 2.53, "highest_NQR_line_MHz": 0.541}, "Ta": {"Vzz_1e21_V_per_m2": 31.5, "asymmetry": 0.22, "isotope": "181Ta", "quadrupole_coupling_size_MHz": 2418, "highest_NQR_line_MHz": 516}, "Ni1": {"Vzz_1e21_V_per_m2": -1.23, "asymmetry": 0.52, "isotope": "61Ni", "quadrupole_coupling_size_MHz": 4.83, "highest_NQR_line_MHz": 2.52}, "Ni2": {"Vzz_1e21_V_per_m2": -1.42, "asymmetry": 0.43, "isotope": "61Ni", "quadrupole_coupling_size_MHz": 5.55, "highest_NQR_line_MHz": 2.86}, "Ni3": {"Vzz_1e21_V_per_m2": -1.13, "asymmetry": 0.37, "isotope": "61Ni", "quadrupole_coupling_size_MHz": 4.44, "highest_NQR_line_MHz": 2.27}, "Ni4": {"Vzz_1e21_V_per_m2": -1.32, "asymmetry": 0.63, "isotope": "61Ni", "quadrupole_coupling_size_MHz": 5.19, "highest_NQR_line_MHz": 2.76}, "Ni5": {"Vzz_1e21_V_per_m2": -1.26, "asymmetry": 0.31, "isotope": "61Ni", "quadrupole_coupling_size_MHz": 4.94, "highest_NQR_line_MHz": 2.51}}}, "structure": {"cell": {"a": 3.91, "b": 4.726, "c": 8.2}, "sites": [["Ca", "1a", 0, 0, 0], ["Ta", "1g", 0, 0.5, 0.5], ["Ni", "1d", 0.5, 0, 0.5], ["Ni", "1f", 0.5, 0.5, 0], ["Ni", "2q", 0, 0, 0.3443], ["Ni", "2r", 0, 0.5, 0.184], ["Ni", "4v", 0.5, 0.2581, 0.2633]], "relaxed_in": "r²SCAN", "starting_structure": "a calculated one from the Alexandria database"}, "ground_state": {"method": "r²SCAN", "program": "our DFT code", "energy_above_hull_meV_per_atom": 103, "magnetic_order": "ferromagnetic"}, "notes_on_the_results": {"notes": ["The gradient at Ni1, Ni2, Ni3, Ni4 and Ni5 is less sure than the known error says. In our repeats of gradients over 0.3 × 10²¹ V/m² that passed our other checks, our DFT code's and VASP's sizes differed by over a quarter at 17 of 48 sites of Ni and 12 of 44 of Ir, against 4% of all others.", "At Ta, Ni1, Ni2, Ni3, Ni4 and Ni5, a coarser mesh of k-points may change the gradient by up to a quarter, or by 0.04 × 10²¹ V/m² where it is small."]}, "run_times": {"this_property": ["Our DFT code, r²SCAN single point with electric field gradients, 2 runs (12 atoms, spin-polarised): 59 s (576 k-points) and 2.8 min (1,200 k-points) on 16 vCPUs (Intel Xeon)."]}}